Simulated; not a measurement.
{"material": "amorphous SiO₂/largely crystalline HfO₂ with an oxide layer of 75% Ta and 25% Ga", "family": "dipole layers between amorphous silica and largely crystalline hafnia", "design": {"dopant": "Ga", "codopant": "Ta", "share": 75}, "added_cations_1e14_per_cm2": {"Ga": 1.81, "Ta": 5.44}, "method": "Learned potentials made this structure. NEP89 quenched the two films, and PET-MAD relaxed them, and then, with every mass set to 25 u, melted the middle of the stack at 5000 K, held it at 3200 K for 4.5 ps, cooled it to 1400 K in 9 ps and then to 100 K, and relaxed it. r²SCAN at 500 eV (PAW, Γ point, dipole correction) then relaxed it for up to 12 steps, towards 0.12 eV/Å. Atoms tagged 0 stayed where the potentials put them, and those tagged 2 moved as one body. The undoped stacks' and crystalline oxides' values were calculated beforehand in the DFT code, with the same PAW files. A threshold shift is the vacuum step of a blank, which is the same stack with a layer of HfO₂, less this stack's.", "check_against_measurements": "This method missed its check: for six elements, differences between mean shifts were 0.32 V off, where 0.25 was allowed and predicting no change gives 0.44. That supports a large change's direction, and not its size. The other quantities are unchecked. No measured shift was compared for Ga.", "limits": "There is no silicon channel, gate metal or fixed charge, and the layer was put at the interface by hand. The potentials have no explicit long-range electrostatics. PET-MAD's energies favour large dipoles more than r²SCAN's do, so it probably exaggerates differences between layers. The slab's free faces can set its gap. The melt's height is fixed by an assumed volume for each oxide, which the added thickness mostly repeats.", "note": "This is one small glass. Its step scatters from glass to glass by 0.6 to 1.2 V, depending on the layer, so only the mean of many is a prediction. A state's shares are as the DFT code divides it among the atoms, and another division would give other shares.", "zero_of_the_shifts": "The blank only adds HfO₂ to HfO₂, which should shift nothing, yet its vacuum step lies 0.26 ± 0.05 V from that of the stack with no layer, for an unknown cause. So the zero of these shifts is unsure by about that much, and those from the blank were mostly more negative than the measured ones. This layer's mean shift is negative from the blank and positive from the stack with no layer, so the calculation doesn't show which way it moves a threshold.", "threshold_shift_of_all_cells_V": {"mean": -0.124, "standard_error": 0.075, "cells": 127, "mean_from_the_stack_with_no_layer": 0.145}, "r2SCAN": {"vacuum_step_hafnia_less_silica_eV": -2.133, "slab_gap_eV": 3.561, "highest_filled_state_shares": {"O": 0.94, "Si": 0.02, "Hf": 0.0, "Ta": 0.0, "Ga": 0.04}, "lowest_empty_state_shares": {"O": 0.4, "Si": 0.0, "Hf": 0.44, "Ta": 0.15, "Ga": 0.01}, "threshold_shift_V": 0.583, "largest_force_left_eV_per_angstrom": 0.084, "dopants": {"Ga": {"effective_coordination_number": 3.8, "oxygen_bond_angstrom": 1.844, "share_of_its_oxygens_on_Si": 0.43, "share_of_its_oxygens_on_Hf": 0.29}, "Ta": {"effective_coordination_number": 4.54, "oxygen_bond_angstrom": 1.905, "share_of_its_oxygens_on_Si": 0.38, "share_of_its_oxygens_on_Hf": 0.46}}, "Si_O_Si_bridges": 40, "oxygens_on_one_Si": 16, "O_O_bonds": 0}, "structure_from_the_learned_potentials": {"cell_angstrom": [10.5, 10.5, 30.0], "elements": "O O Si O O O O O O O Si O O O Si Si O O Si Si O O Si Si O O Si O Si Si O Si Si Si Si Si O Si Si O Si O Si O O O O O Si O O O O O O Si O O O O O O O Si O O Si O O O O O Hf O O Hf O O O O O Hf Hf Hf O Hf O O O O Hf O O O Hf O O Hf Hf O O O O O O O Hf O O O Hf Hf Hf O O O O O O O O Hf O O O Hf Hf Hf O Hf O Hf O O Hf O O O O Hf Hf Hf O O O O O O O O Ta O O O Ta O Ga Ta O O Ta Ga O O O Ta O O Ta O", "tags": "01011101001011010000100101111100011100000000010100001111011111011111100021121221221111222221221111221121121221112112212122112112122221121122122111111111111111111111111111", "positions_angstrom": [[8.918, 8.432, 8.6], [4.334, 8.339, 12.164], [9.775, 1.052, 7.366], [6.304, 0.439, 11.611], [9.748, 7.92, 11.194], [7.884, 4.397, 11.797], [4.837, 8.443, 8.198], [0.558, 7.642, 13.563], [6.283, 1.078, 8.814], [0.777, 1.049, 6.779], [7.827, 8.051, 14.466], [5.702, 6.305, 5.769], [1.916, 8.112, 11.416], [4.937, 6.726, 10.172], [7.134, 6.383, 6.642], [3.093, 9.202, 11.578], [3.78, 4.45, 5.514], [2.109, 9.531, 5.654], [1.842, 8.138, 6.495], [5.511, 2.351, 8.168], [9.221, 8.648, 15.021], [2.535, 3.349, 7.468], [4.111, 5.93, 6.165], [8.715, 3.537, 10.68], [6.579, 3.515, 7.945], [3.306, 5.411, 19.295], [0.714, 0.793, 9.965], [3.491, 5.723, 12.026], [0.296, 8.778, 14.686], [9.486, 9.019, 10.008], [4.159, 5.885, 7.789], [8.142, 3.76, 7.667], [2.794, 3.078, 9.037], [3.816, 3.088, 17.24], [1.192, 4.302, 11.298], [0.608, 7.369, 11.957], [8.94, 2.442, 7.067], [2.239, 0.499, 6.352], [9.228, 8.556, 7.009], [8.087, 7.658, 6.24], [5.133, 6.892, 8.632], [8.111, 5.044, 6.642], [3.501, 2.99, 6.204], [4.367, 2.756, 9.237], [4.866, 2.257, 6.694], [0.525, 1.141, 11.528], [2.849, 6.98, 5.846], [10.274, 3.532, 11.064], [3.508, 9.333, 8.527], [3.264, 0.193, 7.633], [6.653, 6.576, 8.184], [2.259, 8.384, 8.064], [8.23, 10.022, 10.33], [0.712, 5.792, 11.68], [1.975, 3.481, 12.498], [6.734, 0.044, 13.144], [0.204, 7.961, 6.552], [2.123, 4.234, 9.948], [7.989, 2.104, 10.637], [6.015, 6.4, 12.474], [1.629, 5.688, 17.278], [0.514, 9.662, 9.916], [8.663, 4.085, 9.178], [7.176, 0.764, 10.262], [3.465, 9.732, 10.078], [10.474, 2.564, 18.512], [4.634, 6.786, 11.752], [1.949, 1.699, 9.455], [7.729, 3.676, 14.593], [9.102, 10.183, 6.757], [2.8, 1.732, 5.421], [9.939, 0.973, 8.986], [10.335, 7.965, 24.152], [6.186, 9.886, 18.504], [8.625, 5.043, 20.949], [6.835, 2.717, 24.155], [1.694, 2.639, 20.651], [1.588, 4.01, 24.526], [3.335, 1.242, 22.765], [5.122, 10.307, 20.87], [10.333, 9.216, 22.569], [3.335, 2.716, 24.152], [5.021, 1.097, 19.241], [10.358, 9.044, 20.431], [0.129, 10.223, 18.568], [8.571, 6.329, 19.409], [8.585, 1.571, 24.579], [3.335, 6.493, 22.767], [6.836, 6.492, 22.766], [8.583, 9.26, 24.527], [8.585, 5.38, 23.054], [5.107, 2.502, 20.754], [10.336, 6.494, 22.763], [1.584, 1.569, 24.577], [3.982, 0.711, 15.251], [3.694, 2.663, 18.796], [8.652, 1.402, 16.727], [0.01, 3.601, 20.512], [3.335, 7.966, 24.154], [5.084, 1.57, 24.578], [3.307, 10.415, 18.873], [1.463, 5.14, 20.936], [10.334, 1.243, 22.766], [1.497, 10.256, 20.954], [1.066, 8.619, 16.136], [5.086, 6.82, 24.579], [5.236, 6.027, 19.112], [6.834, 9.215, 22.57], [10.334, 3.967, 22.572], [6.898, 1.934, 18.983], [6.739, 8.902, 20.344], [8.869, 1.254, 18.764], [6.836, 7.965, 24.154], [10.19, 7.533, 19.004], [9.893, 3.814, 16.043], [5.081, 4.011, 24.527], [8.581, 4.012, 24.529], [10.315, 5.007, 18.894], [6.835, 1.243, 22.767], [5.232, 5.036, 20.911], [8.587, 6.819, 24.579], [5.085, 0.13, 23.054], [8.537, 10.262, 20.294], [8.787, 2.494, 20.475], [3.335, 3.966, 22.569], [3.328, 3.747, 20.538], [6.927, 3.502, 20.479], [1.584, 0.13, 23.051], [1.556, 7.779, 20.82], [5.085, 5.38, 23.054], [5.084, 9.26, 24.527], [8.583, 0.131, 23.054], [6.834, 3.965, 22.571], [2.275, 3.18, 16.703], [3.145, 9.072, 20.431], [1.583, 9.26, 24.525], [7.904, 1.0, 13.829], [8.407, 7.773, 20.787], [3.335, 9.214, 22.569], [10.335, 2.716, 24.155], [1.466, 6.435, 19.281], [1.584, 5.38, 23.054], [1.584, 6.82, 24.579], [4.924, 7.79, 20.191], [7.81, 6.455, 14.251], [5.273, 4.066, 13.526], [5.45, 0.253, 14.076], [4.353, 9.454, 16.307], [6.975, 4.896, 18.981], [4.733, 1.864, 16.691], [8.786, 2.216, 14.998], [2.436, 8.158, 18.545], [2.908, 5.487, 14.753], [6.925, 7.447, 18.668], [1.394, 1.29, 13.209], [2.235, 0.513, 16.427], [3.332, 5.778, 16.414], [1.709, 9.724, 17.579], [7.28, 9.002, 13.273], [2.741, 10.462, 12.51], [5.681, 8.56, 17.152], [3.433, 4.479, 13.352], [2.884, 1.941, 14.2], [6.869, 8.323, 15.799], [4.534, 4.519, 17.138], [0.634, 3.939, 17.294], [0.685, 10.244, 14.118], [10.416, 2.202, 14.084], [6.906, 4.951, 13.311], [4.608, 6.986, 17.291]]}, "structure_after_r2SCAN": {"cell_angstrom": [10.5, 10.5, 30.0], "elements": "O O Si O O O O O O O Si O O O Si Si O O Si Si O O Si Si O O Si O Si Si O Si Si Si Si Si O Si Si O Si O Si O O O O O Si O O O O O O Si O O O O O O O Si O O Si O O O O O Hf O O Hf O O O O O Hf Hf Hf O Hf O O O O Hf O O O Hf O O Hf Hf O O O O O O O Hf O O O Hf Hf Hf O O O O O O O O Hf O O O Hf Hf Hf O Hf O Hf O O Hf O O O O Hf Hf Hf O O O O O O O O Ta O O O Ta O Ga Ta O O Ta Ga O O O Ta O O Ta O", "tags": "01011101001011010000100101111100011100000000010100001111011111011111100021121221221111222221221111221121121221112112212122112112122221121122122111111111111111111111111111", "positions_angstrom": [[8.918, 8.432, 8.6], [4.301, 8.28, 12.169], [9.775, 1.052, 7.366], [6.231, 0.325, 11.547], [9.711, 7.91, 11.169], [7.847, 4.351, 11.772], [4.837, 8.443, 8.198], [0.405, 7.492, 13.537], [6.283, 1.078, 8.814], [0.777, 1.049, 6.779], [7.687, 7.881, 14.409], [5.702, 6.305, 5.769], [1.843, 8.126, 11.481], [4.916, 6.699, 10.167], [7.134, 6.383, 6.642], [3.062, 9.167, 11.627], [3.78, 4.45, 5.514], [2.109, 9.531, 5.654], [1.842, 8.138, 6.495], [5.511, 2.351, 8.168], [9.048, 8.533, 14.98], [2.535, 3.349, 7.468], [4.111, 5.93, 6.165], [8.678, 3.488, 10.66], [6.579, 3.515, 7.945], [3.053, 5.052, 19.19], [0.739, 0.748, 9.912], [3.399, 5.706, 11.995], [0.126, 8.635, 14.636], [9.484, 9.015, 9.993], [4.159, 5.885, 7.789], [8.142, 3.76, 7.667], [2.794, 3.078, 9.037], [3.6, 2.743, 17.065], [1.129, 4.249, 11.262], [0.541, 7.313, 11.928], [8.94, 2.442, 7.067], [2.239, 0.499, 6.352], [9.228, 8.556, 7.009], [8.087, 7.658, 6.24], [5.133, 6.892, 8.632], [8.111, 5.044, 6.642], [3.501, 2.99, 6.204], [4.367, 2.756, 9.237], [4.866, 2.257, 6.694], [0.568, 1.019, 11.493], [2.849, 6.98, 5.846], [10.232, 3.438, 11.061], [3.508, 9.333, 8.527], [3.264, 0.193, 7.633], [6.653, 6.576, 8.184], [2.259, 8.384, 8.064], [8.244, 10.022, 10.335], [0.652, 5.75, 11.591], [1.898, 3.413, 12.453], [6.643, -0.138, 13.062], [0.204, 7.961, 6.552], [2.081, 4.215, 9.929], [7.932, 2.07, 10.645], [5.932, 6.319, 12.486], [1.371, 5.398, 17.193], [0.519, 9.622, 9.841], [8.663, 4.085, 9.178], [7.147, 0.724, 10.248], [3.405, 9.706, 10.11], [10.207, 2.238, 18.395], [4.574, 6.732, 11.734], [1.963, 1.685, 9.445], [7.486, 3.478, 14.558], [9.102, 10.183, 6.757], [2.8, 1.732, 5.421], [9.939, 0.973, 8.986], [10.076, 7.528, 24.04], [5.928, 9.531, 18.401], [8.361, 4.635, 20.836], [6.575, 2.281, 24.042], [1.46, 2.249, 20.466], [1.328, 3.574, 24.414], [3.076, 0.805, 22.653], [4.876, 9.909, 20.773], [10.074, 8.78, 22.456], [3.076, 2.279, 24.04], [4.794, 0.737, 19.154], [10.106, 8.684, 20.318], [-0.132, 9.919, 18.476], [8.309, 5.96, 19.316], [8.326, 1.135, 24.466], [3.076, 6.056, 22.654], [6.577, 6.055, 22.654], [8.324, 8.824, 24.414], [8.326, 4.943, 22.942], [4.851, 2.102, 20.682], [10.077, 6.058, 22.65], [1.325, 1.133, 24.464], [3.732, 0.348, 14.971], [3.56, 2.334, 18.64], [8.409, 1.175, 16.622], [-0.235, 3.214, 20.39], [3.076, 7.53, 24.041], [4.825, 1.133, 24.466], [3.079, 10.083, 18.786], [1.217, 4.737, 20.836], [10.075, 0.807, 22.654], [1.245, 9.867, 20.837], [0.885, 8.381, 16.064], [4.826, 6.383, 24.466], [4.992, 5.65, 18.977], [6.575, 8.779, 22.458], [10.075, 3.53, 22.46], [6.649, 1.575, 18.877], [6.487, 8.508, 20.236], [8.633, 0.904, 18.645], [6.577, 7.528, 24.041], [9.93, 7.179, 18.934], [9.636, 3.619, 15.968], [4.822, 3.574, 24.415], [8.322, 3.575, 24.416], [10.082, 4.67, 18.82], [6.576, 0.806, 22.654], [4.986, 4.633, 20.781], [8.328, 6.383, 24.466], [4.826, -0.307, 22.941], [8.274, 9.865, 20.192], [8.545, 2.1, 20.363], [3.075, 3.53, 22.456], [3.085, 3.362, 20.403], [6.673, 3.119, 20.359], [1.324, -0.306, 22.939], [1.322, 7.393, 20.749], [4.825, 4.944, 22.942], [4.825, 8.824, 24.414], [8.324, -0.306, 22.941], [6.575, 3.528, 22.458], [2.021, 2.89, 16.651], [2.91, 8.687, 20.32], [1.324, 8.824, 24.412], [7.824, 0.804, 13.718], [8.131, 7.361, 20.708], [3.076, 8.778, 22.457], [10.076, 2.279, 24.042], [1.221, 6.091, 19.205], [1.325, 4.944, 22.942], [1.324, 6.383, 24.466], [4.665, 7.404, 20.088], [7.75, 6.279, 14.221], [5.157, 3.948, 13.38], [5.382, 0.079, 14.02], [4.111, 9.145, 16.152], [6.724, 4.519, 18.865], [4.46, 1.541, 16.428], [8.572, 2.045, 14.935], [2.157, 7.847, 18.476], [2.757, 5.348, 14.666], [6.672, 7.084, 18.568], [1.222, 1.22, 13.236], [2.026, 0.247, 16.349], [3.075, 5.496, 16.357], [1.501, 9.482, 17.513], [7.157, 8.812, 13.193], [2.775, 10.338, 12.726], [5.424, 8.257, 17.022], [3.342, 4.398, 13.264], [2.684, 1.859, 14.238], [6.673, 8.082, 15.709], [4.289, 4.203, 17.008], [0.386, 3.649, 17.214], [0.534, 10.105, 14.074], [10.23, 2.095, 14.023], [6.798, 4.828, 13.253], [4.356, 6.689, 17.213]]}, "run_times": ["melt and quench of 2 cells with the learned potential PET-MAD, 64 runs (170 atoms): 2,412 to 5,219 s each on 4 vCPUs (AMD EPYC, Intel Xeon).", "r²SCAN relaxation, 128 runs (170 atoms): 120 to 754 s each on 16 vCPUs (AMD EPYC, Intel Xeon).", "HSE06 single point, 4 runs (170 atoms): 473 to 785 s each on 16 vCPUs (AMD EPYC, Intel Xeon)."]}